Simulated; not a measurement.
{"formula": "Ba5Sb3O", "space_group": "I4/mcm", "property": "magnetic ground state among collinear orders", "method": {"name": "r²SCAN+rVV10", "program": "dft", "known_error": "On insulators without a U in our tests, it told rightly whether a magnet has a net moment or is an antiferromagnet in 124 of 135, missed measured ordered moments by 0.4 μB on average, and gave an order to 9 of 22 that really have none. Its competing phases and elements may have used any of our builds. Put on one zero, their energies agreed within 0.13 meV per atom in nine of ten, but about one magnetic run in fifty ended in another state."}, "notes": ["The moments are spins alone, and a site's is that within a sphere whose radius is about 0.4 of its atom's shortest bond.", "A label such as Sb2 counts that element's sites, in the structure's order.", "The values with spin–orbit coupling rest on a further run, with no atom moved and the spins started along c. All the others leave it out."], "caution": "Some of these results are doubtful; see the notes after them.", "values": {"magnetic_order": "antiferromagnetic", "kind_of_order_is_decided_in_this_method": true, "net_moment_μB_per_formula_unit": 0.0, "site_moments_μB": {"Sb2": [0.22, -0.22]}, "with_spin_orbit": {"sizes_of_spin_moments_μB": {"Sb": {"from": 0.0, "to": 0.22}}}, "without_it_on_the_same_k_points": {"sizes_of_spin_moments_μB": {"Sb": {"from": 0.0, "to": 0.23}}}, "list_of_orders": [{"order": "the ground state's order (spins opposed in half of the Sb2–Sb2 pairs at 5.04 Å and none at 8.29 Å)", "energy_meV_per_magnetic_atom": -6.1}, {"order": "spins opposed in half of the Sb2–Sb2 pairs at 5.04 Å and all at 8.29 Å", "energy_meV_per_magnetic_atom": -6.0}, {"order": "spins opposed in none of the Sb2–Sb2 pairs at 5.04 Å and all at 8.29 Å", "energy_meV_per_magnetic_atom": -0.5}, {"order": "parallel spins", "energy_meV_per_magnetic_atom": 0}]}, "structure": {"cell": {"a": 9.148, "c": 15.835}, "sites": [["Ba", "4c", 0, 0, 0], ["Ba", "16l", 0.1528, 0.6528, 0.1529], ["Sb", "4a", 0, 0, 0.25], ["Sb", "8h", 0.3648, 0.8648, 0], ["O", "4b", 0, 0.5, 0.25]], "relaxed_in": "r²SCAN+rVV10", "starting_structure": "a calculated one from the Open Quantum Materials Database"}, "ground_state": {"method": "r²SCAN+rVV10", "program": "dft", "energy_above_hull_meV_per_atom": 15}, "notes_on_the_results": {"notes": ["By their coarse meshes of k-points, the list's energies can be several meV off.", "Spins are parallel out to 3.50 Å, and opposed in half of the Sb2–Sb2 pairs at 5.03 Å and in all at 7.12 Å. The spins form (110) layers 1.8 to 3.0 Å apart, three up and three down.", "This is the lowest state found from ten collinear starts. The list's distances and energies, per magnetic atom, are from rougher runs with fewer k-points, on the structure relaxed from parallel spins. With the two compared states relaxed and with the full k-points, this state lies 6.2 meV per magnetic atom below parallel spins. The list leaves out further states, from +4.5 up. In the list, the state at 0 is a metal. The atoms that count as magnetic here are 2/3 of the Sb.", "The ground state's band edges weren't searched for again with spin–orbit coupling, so its gap with that may be too wide.", "In r²SCAN+rVV10, a gap as narrow as this crystal's is often half the real one, or less."]}}